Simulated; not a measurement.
{"compound": "Cu(C13H21F4O2Si)2(CH4O)", "formula": "C27H46CuF8O5Si2", "g_per_mol": 722.4, "ligands_with_charges_guessed_from_their_bond_lengths": {"C13H21F4O2Si": "CC(C)[Si](C(=O)C(F)=C([O-])C(F)(F)F)(C(C)C)C(C)C, bound by 2 O", "CH4O": "CO, bound by 1 O"}, "crystal": "The start is a measured structure (at 296 K, Seiichiro Higashiya et al., 2004, doi:10.1021/jo049551o; COD 4021272). As it's used here, it's in P2_1/c and is made of molecules, with 4 C27H46CuF8O5Si2 in a primitive cell.", "method": "Plane-wave PAW DFT in VASP 6.6.1, at 520 eV, without spin–orbit coupling. rev-vdW-DF2 relaxed the crystal, with its cell and in its starting symmetry unless a mode at Γ proved clearly unstable, and the free molecule. r²SCAN-D4, r²SCAN+rVV10 and, in all but the dearest crystals, PBE0-D4 are single points on those structures. The compound is taken to stay this crystal and to evaporate whole: melting, other crystal forms, the loss of a ligand and decomposition weren't calculated, so a value doesn't show that it can be sublimed. Each molecule is in a cube that keeps it over 9 Å from its images, with a dipole correction. The crystal's k-mesh is 2×1×1 for its energies, in a primitive cell of 12.9×15.9×18.6 Å, and repeats over at least 10.5 Å for its relaxation. PBE0's exact exchange is cut off at 7 Å in both phases. No larger or smaller molecule was tried in the vapour. Its vibrations weren't calculated, so it has no vapour pressure, and the crystal's stability is untested.", "known_errors": ["In a check against measurements, rev-vdW-DF2 met our marks for enthalpies and temperatures, but missed our mark for changes between like compounds. They're mostly halides, carbonyls, cyclopentadienyls and β-diketonates, with no amide or alkoxide. Some vibrations, single points and gases' shapes were redone after its first scores.", "On 69 measured crystals the enthalpy's mean error was 13% in rev-vdW-DF2, 13% in r²SCAN-D4, 19% in r²SCAN+rVV10 and 11% in PBE0-D4, with biases of +8%, +3%, +17% and +3%. Part of that is the measurements', as two of one compound differ by 13% on average, in the 39 that have several. In rev-vdW-DF2 the change between 92 like pairs was off by 14 kJ/mol (81% of its mean size), with the right sign in 40 of the 53 changes of 10 kJ/mol or more.", "On 29, the kelvins at which a measured pressure is reached were off by 8%, 12%, 8% and 12%, in that order of methods, and the pressures by a mean 1.0, 1.6, 1.0 and 1.7 powers of ten. For the 16 metal-organics, hypothetical packings included, log10 of the calculated pressure over the measured one averaged +1.2, +1.9, +0.1 and +2.4, and 9 M(acac)3's entropies of sublimation were 12 to 20% too high, which r²SCAN+rVV10's high enthalpies offset.", "Hypothetical packings were off by 24% in 25 enthalpies and 15% in 6 temperatures, in rev-vdW-DF2. The worst temperature, ZrBr4's, was off by -44%.", "A second DFT program, our DFT code, repeated 44 early crystals' static energies on the same structures. It differed by a mean 1.5% in r²SCAN+rVV10, but was always lower in rev-vdW-DF2: by 4 to 7% for compounds with carbon, and by up to 18% for halides.", "In small crystals, 680 eV (six tested) or finer grids (five) moved the static energies by 0.6% at most. Another 3 Å on the least vacuum and the mesh's least repeat (eleven) moved them by up to 0.3%, or 2% in SbI3. A larger cell for the vibrations moved six crystals' entropies by up to 1.6%, and their lowest optical modes by up to 7%, but in 39 whose first cell had forces of over 0.04 eV/Å it moved the entropy by up to 6%, and in 17 of those a low mode by 10 to 58%. ", "For a random 30 early molecules of over 35 atoms, a longer search of the gas's shapes, from another seed, gained at most 0.6 kJ/mol (0.3% of the static energy). "], "spin": {"net_unpaired_electrons": "1", "about": "The lowest that was found in r²SCAN, for the molecule in its starting shape. It's held in both phases, with the crystal's molecules parallel.", "others_in_kJ_per_mol_above_it": {"3": 204}}, "sublimation": [{"change": "Cu(C13H21F4O2Si)2(CH4O), crystal → Cu(C13H21F4O2Si)2(CH4O), gas", "static_energy_kJ_per_mol": {"rev-vdW-DF2": 184.6, "r²SCAN-D4": 165.2, "r²SCAN+rVV10": 195.8, "PBE0-D4": 155.0, "range": "40.8 kJ/mol, 23% of their mean size"}, "enthalpy_at_298_K_kJ_per_mol_guessed_as_2RT_less": {"rev-vdW-DF2": 179.6, "r²SCAN-D4": 160.2, "r²SCAN+rVV10": 190.8, "PBE0-D4": 150.0, "range": "40.8 kJ/mol, 24% of their mean size"}}], "parts_of_the_first_static_energy_kJ_per_mol": {"parting_the_rigid_molecules_in_rev-vdW-DF2": 202.4, "their_relaxing_in_the_gas_in_rev-vdW-DF2": -17.8, "the_D4_term_of_r²SCAN-D4": 103.0, "the_D4_term_of_PBE0-D4": 158.4}, "in_rev-vdW-DF2": {"mean_bonds_Å": {"measured": {"Cu–O": 1.99}, "relaxed_crystal": {"Cu–O": 2.017}, "gas": {"Cu–O": 2.045}}, "crystal": {"density_g_per_cm3": 1.379, "short_contacts_between_molecules_Å": {"O···H": 1.83, "H···H": 2.01, "C···H": 2.72, "Cu···C": 4.01}, "space_group": "P2_1/c", "hall_symbol": "-P 2ybc", "cell_Å_and_degrees": [12.883, 18.603, 15.899, 90.0, 114.054, 90.0], "fractional_sites": "Cu 0.8670 0.0966 0.9035; Si 0.9115 0.3230 0.0370; Si 0.4737 0.1027 0.7654; F 0.1477 0.2457 0.0979; F 0.5670 0.9847 0.6718; F 0.2495 0.0824 0.9780; F 0.2868 0.1250 0.1159; F 0.2712 0.1984 0.0029; F 0.8859 0.9014 0.7411; F 0.7091 0.8692 0.7030; F 0.7506 0.9487 0.6192; O 0.0346 0.0991 0.9406; O 0.8568 0.0103 0.8307; O 0.8656 0.1925 0.9514; O 0.7038 0.1056 0.8588; O 0.9031 0.0469 0.0427; C 0.0635 0.2034 0.0348; C 0.6559 0.0157 0.7448; C 0.0991 0.1454 0.9980; C 0.7646 0.9882 0.7665; C 0.9507 0.2284 0.0068; C 0.6277 0.0708 0.7926; C 0.2277 0.1377 0.0242; C 0.7775 0.9259 0.7074; C 0.8585 0.0684 0.1079; C 0.6951 0.3947 0.9783; C 0.7099 0.2757 0.0586; C 0.0767 0.4003 0.9897; C 0.8953 0.3604 0.8590; C 0.9619 0.4134 0.1928; C 0.9976 0.2807 0.2288; C 0.2635 0.0430 0.7460; C 0.4277 0.9553 0.8005; C 0.5155 0.1100 0.9575; C 0.3880 0.2069 0.8542; C 0.5123 0.2315 0.6861; C 0.4267 0.1287 0.5744; C 0.7507 0.3198 0.9961; C 0.9490 0.3868 0.9594; C 0.9974 0.3419 0.1639; C 0.3758 0.0216 0.7404; C 0.4892 0.1564 0.8713; C 0.4328 0.1658 0.6626; H 0.9236 0.9955 0.0519; H 0.9104 0.0461 0.1764; H 0.7692 0.0513 0.0864; H 0.8625 0.1274 0.1122; H 0.7201 0.4272 0.9317; H 0.7175 0.4255 0.0426; H 0.6015 0.3898 0.9461; H 0.7441 0.2206 0.0698; H 0.6163 0.2716 0.0274; H 0.7342 0.3015 0.1265; H 0.1170 0.4220 0.0601; H 0.0910 0.4392 0.9432; H 0.1224 0.3507 0.9873; H 0.9326 0.3087 0.8517; H 0.9116 0.3990 0.8131; H 0.8025 0.3529 0.8332; H 0.9653 0.4588 0.1494; H 0.0177 0.4264 0.2650; H 0.8744 0.4103 0.1886; H 0.0240 0.2289 0.2102; H 0.9130 0.2733 0.2294; H 0.0575 0.2931 0.3003; H 0.2276 0.0927 0.7076; H 0.2752 0.0519 0.8179; H 0.1992 0.0002 0.7176; H 0.5030 0.9348 0.7919; H 0.3650 0.9110 0.7824; H 0.4530 0.9670 0.8742; H 0.5897 0.0749 0.9716; H 0.4427 0.0757 0.9508; H 0.5345 0.1442 0.0189; H 0.3682 0.2412 0.7932; H 0.4064 0.2428 0.9138; H 0.3102 0.1769 0.8447; H 0.5101 0.2631 0.7440; H 0.4877 0.2679 0.6262; H 0.6014 0.2153 0.7045; H 0.3701 0.0816 0.5559; H 0.5112 0.1103 0.5813; H 0.3942 0.1663 0.5156; H 0.7221 0.2913 0.9293; H 0.9086 0.4386 0.9635; H 0.0854 0.3476 0.1697; H 0.3571 0.0073 0.6681; H 0.5651 0.1902 0.8842; H 0.3462 0.1850 0.6501"}, "gas": {"Cu(C13H21F4O2Si)2(CH4O)": {"search": "The learned potential OrbMol-v2 relaxed 96 shaken starts, with any groups turned, and no other isomer tried. DFT relaxed the shape that it has in the crystal's start, and the potential's lowest. The second ended lower, by 3.2 kJ/mol.", "ligand_atoms_at_bonding_distance": "Cu has 5 O", "dipole_D_in_r²SCAN": 6.57, "structure_Å": "Cu -0.542 -0.317 0.784; Si 3.262 2.404 0.683; Si -0.453 -2.013 -3.515; F 1.787 2.766 3.308; F -3.009 -2.998 -2.019; F -1.509 0.996 5.007; F -0.684 2.994 4.643; F 0.597 1.398 5.459; F -4.404 -2.417 1.789; F -5.067 -2.201 -0.290; F -4.062 -4.049 0.366; O -0.776 0.365 2.600; O -2.140 -1.404 1.064; O 1.090 0.695 0.490; O -0.187 -1.083 -0.956; O -2.091 1.340 -0.118; C 1.095 1.829 2.561; C -2.220 -2.267 -1.153; C -0.026 1.237 3.146; C -2.710 -2.071 0.140; C 1.628 1.543 1.293; C -0.999 -1.791 -1.661; C -0.413 1.656 4.581; C -4.074 -2.694 0.509; C -1.633 2.699 -0.246; C 2.425 2.194 -2.079; C 3.894 0.332 -1.210; C 5.149 2.778 2.866; C 4.407 0.410 2.410; C 4.102 5.015 -0.046; C 1.633 4.805 0.484; C 1.990 -1.232 -4.844; C 2.246 -2.729 -2.818; C -0.599 -4.891 -3.226; C -0.354 -3.975 -5.575; C -2.894 -0.844 -4.526; C -1.064 0.754 -3.838; C 3.557 1.829 -1.105; C 4.700 1.785 1.784; C 3.045 4.293 0.807; C 1.407 -1.624 -3.477; C -0.937 -3.729 -4.173; C -1.377 -0.625 -4.441; H -2.840 1.311 0.507; H -2.400 3.336 -0.715; H -0.747 2.667 -0.893; H -1.347 3.124 0.731; H 2.228 3.277 -2.109; H 1.491 1.680 -1.803; H 2.686 1.880 -3.106; H 4.766 0.053 -0.598; H 4.132 0.069 -2.256; H 3.041 -0.289 -0.897; H 4.347 2.963 3.598; H 5.455 3.749 2.447; H 6.012 2.371 3.421; H 3.622 0.490 3.180; H 5.309 0.009 2.902; H 4.072 -0.333 1.669; H 5.128 4.681 0.182; H 4.064 6.104 0.128; H 3.932 4.850 -1.122; H 0.876 4.367 1.153; H 1.338 4.578 -0.554; H 1.585 5.901 0.603; H 1.448 -0.394 -5.308; H 1.974 -2.074 -5.555; H 3.044 -0.922 -4.734; H 1.860 -3.008 -1.825; H 3.290 -2.394 -2.685; H 2.275 -3.638 -3.440; H 0.488 -5.013 -3.103; H -0.991 -5.840 -3.632; H -1.040 -4.755 -2.227; H 0.743 -4.073 -5.543; H -0.597 -3.166 -6.283; H -0.752 -4.914 -5.998; H -3.157 -1.805 -4.995; H -3.364 -0.043 -5.122; H -3.359 -0.825 -3.527; H 0.016 0.967 -3.806; H -1.450 0.830 -2.808; H -1.544 1.552 -4.431; H 4.462 2.395 -1.410; H 5.540 1.660 1.071; H 3.243 4.528 1.869; H 1.461 -0.736 -2.818; H -2.038 -3.688 -4.266; H -0.968 -0.654 -5.472"}}}, "run_times": ["r²SCAN single point on a molecule, to choose its spin, in VASP, 2 runs (89 atoms): 276 to 309 s each on 32 vCPUs (Intel Xeon).", "rev-vdW-DF2 relaxation of a crystal and its cell in VASP, 3 runs (356 atoms): 2,896 to 11,068 s each on 32 vCPUs (Intel Xeon).", "single points on a crystal, up to r²SCAN+rVV10, in VASP (356 atoms): 6,203 s on 32 vCPUs (AMD EPYC).", "single points on a crystal, up to PBE0, in VASP (356 atoms): 41,910 s on 32 vCPUs (AMD EPYC).", "rev-vdW-DF2 single point on a molecule in its crystal's shape, in VASP (89 atoms): 1,387 s on 32 vCPUs (Intel Xeon).", "a search of a molecule's shapes, with the learned potential OrbMol-v2 (89 atoms): 1,589 s on 8 vCPUs (AMD EPYC).", "rev-vdW-DF2 relaxation of a molecule in VASP, 2 runs (89 atoms): 3,407 to 11,171 s each on 32 vCPUs (AMD EPYC, Intel Xeon).", "single points on a molecule, up to r²SCAN+rVV10, in VASP (89 atoms): 2,619 s on 32 vCPUs (AMD EPYC).", "single points on a molecule, up to PBE0, in VASP (89 atoms): 2,766 s on 32 vCPUs (Intel Xeon)."]}